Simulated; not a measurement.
{"formula": "In9GaSn2", "space_group": "Pmmm", "property": "relaxed structure and formation energy", "method": {"name": "r²SCAN", "program": "dft", "known_error": "On alloys and other crystals with few anions or none in our tests, it missed measured formation enthalpies by 0.05 eV per atom and volumes by 1.5% on average. Its competing phases and elements may have used any of our builds. Put on one zero, their energies agreed within 0.13 meV per atom in nine of ten, but about one magnetic run in fifty ended in another state."}, "notes": ["The hull is built from a list of measured and predicted phases of these elements, in the same method. Most of those were relaxed by a learned potential and then loosely by DFT, which in a few left the potential's cell as it was.", "The states at the Fermi level are averaged over about 0.1 eV.", "A label such as In1 counts that element's sites, in the structure's order.", "The formation energy is relative to tetragonal In, α-Ga and grey Sn.", "Our list of phases has no other structure of this formula, so none was compared.", "r²SCAN puts grey tin, the reference for Sn, about 0.1 eV per atom too far below white tin, the metal (against the real difference in Mehl et al., arXiv:2010.07168). So a metal's formation energy can be about 0.1 eV too high for each Sn atom, as our fit to measured intermetallics also finds, with a wide scatter. That changes its energy above the hull only where elemental Sn is a competing phase."], "values": {"formation_energy_eV_per_atom": 0.058, "energy_above_hull_meV_per_atom": 73, "cohesive_energy_eV_per_atom": 2.52, "band_gap_eV": 0.0, "states_at_fermi_level_per_eV_per_atom": 0.41, "unenhanced_sommerfeld_coefficient_mJ_per_K2_per_mol_of_atoms": 0.96, "density_g_per_cm3": 7.17, "volume_Å3_per_atom": 25.87, "magnetic_order": "none", "formation_energy_with_spin_orbit_eV_per_atom": 0.059, "band_gap_with_spin_orbit_eV": 0.0, "states_at_fermi_level_with_spin_orbit_per_eV_per_atom": 0.41, "dimensions_of_bonding": 3, "is_polar": false, "nearest_neighbours_Å": {"In–Ga": 3.04, "In–In": 3.13, "In–Sn": 3.21}, "neighbours": {"In1 and In5": "8 In at 3.18 to 3.50 Å and 4 Sn at 3.45 to 3.47 Å [cuboctahedron]", "In2": "8 In (4 at 3.13 and 4 at 3.29 Å) and 4 Ga at 3.44 Å [cuboctahedron]", "In3": "4 Sn at 3.23 Å and 8 In (4 at 3.41 and 4 at 3.44 Å) [cuboctahedron]", "In4": "8 In (2 at 3.13, 2 at 3.18 and 4 at 3.45 Å), 2 Sn at 3.37 Å and 2 Ga at 3.37 Å [cuboctahedron]", "In6": "2 Ga at 3.04 Å, 2 Sn at 3.21 Å and 8 In (2 at 3.29, 4 at 3.45 and 2 at 3.50 Å) [cuboctahedron]", "Ga": "12 In (4 at 3.04, 4 at 3.37 and 4 at 3.44 Å) [cuboctahedron]", "Sn": "12 In at 3.21 to 3.47 Å [cuboctahedron]"}, "lowest_mixture_of_other_formulas": [{"formula": "In", "space_group": "Cmce", "share_of_atoms": 0.75, "formation_energy_eV_per_atom": -0.019, "lies_below_the_elements_reference": true, "structure_is_by_analogy": true}, {"formula": "Sn", "share_of_atoms": 0.167}, {"formula": "Ga", "share_of_atoms": 0.083}], "energy_above_that_mixture_meV_per_atom": 73}, "structure": {"cell": {"a": 4.537, "b": 5.183, "c": 13.203}, "sites": [["In", "1a", 0, 0, 0], ["In", "1d", 0.5, 0, 0.5], ["In", "1f", 0.5, 0.5, 0], ["In", "2q", 0, 0, 0.337], ["In", "2s", 0.5, 0, 0.1683], ["In", "2t", 0.5, 0.5, 0.3464], ["Ga", "1g", 0, 0.5, 0.5], ["Sn", "2r", 0, 0.5, 0.1743]], "relaxed_in": "r²SCAN", "before_relaxation": {"source": "a calculated one from the Alexandria database", "space_group": "Pmmm", "cell": {"a": 4.825, "b": 5.133, "c": 12.952}, "sites": [["In", "1a", 0, 0, 0], ["In", "1d", 0.5, 0, 0.5], ["In", "1f", 0.5, 0.5, 0], ["In", "2q", 0, 0, 0.3393], ["In", "2s", 0.5, 0, 0.1683], ["In", "2t", 0.5, 0.5, 0.3436], ["Ga", "1g", 0, 0.5, 0.5], ["Sn", "2r", 0, 0.5, 0.1742]]}}, "notes_on_the_results": {"notes": ["DFT reaches this structure both by itself and after a learned potential has taken the relaxation's first steps. No distortion of lower symmetry was looked for, except any that an order of spins or orbitals brings, so the crystal may be unstable against one.", "The values with spin–orbit coupling rest on a further run, with no atom moved. All the others leave it out. The coupling's change in the states at the Fermi level is only rough, above all near a band's edge, since its tetrahedra aren't corrected for the bands' curvature.", "No moments survive from a start with parallel spins."]}, "run_times": {"relaxation_and_ground_state": ["The learned potential PET-MAD, first guess at the structure, which DFT may not use (12 atoms): 11 s on 4 vCPUs (Intel Xeon).", "r²SCAN single point, 4 runs (12 atoms): from 24 s (32 k-points, spin-polarised) to 29 s (100 k-points, spin-polarised, light settings) on 4 vCPUs (Intel Xeon), summing to 1.8 min.", "r²SCAN relaxation, 5 runs (12 atoms): from 11 s (60 k-points, 4 steps) to 2.0 min (288 k-points, 9 steps) on 16 vCPUs (Intel Xeon), summing to 3.2 min.", "r²SCAN single point with band energies (12 atoms, 180 k-points, bands at 148 k-points): 31 s on 16 vCPUs (Intel Xeon).", "r²SCAN single point with density of states (12 atoms, 72 k-points, 576-point k-mesh for the density of states): 15 s on 16 vCPUs (Intel Xeon).", "r²SCAN+SOC single point with density of states (12 atoms, 72 k-points, 576-point k-mesh for the density of states): 55 s on 16 vCPUs (Intel Xeon).", "Together these used 87 vCPU-minutes."]}}